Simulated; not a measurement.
{"formula": "AuSeO3", "space_group": "P-1", "property": "Mössbauer parameters", "of": {"nucleus": "197Au"}, "method": {"name": "r²SCAN+rVV10", "program": "our DFT code", "known_error": "Those of linear gold(I) were 11 to 38% too small, and those of square-planar gold(III) up to 1.9 mm/s off, most of all where the measured one is near zero."}, "notes": ["Spin–orbit coupling is left out, which can move the gradients at and beside Au. In our tests it moved some heavy elements' by next to nothing, and Bi's in Bi₂Se₃ by over half."], "caution": "The crystal's structure or ground state is in some doubt; see the notes after the results.", "structure": {"cell": {"a": 4.79, "b": 5.74, "c": 6.713, "alpha": 106.17, "beta": 94.4, "gamma": 111.46}, "sites": [["Au", "1a", 0, 0, 0], ["Au", "1e", 0.5, 0.5, 0], ["Se", "2i", 0.1206, 0.7297, 0.3563], ["O", "2i", 0.1236, 0.9951, 0.2928], ["O", "2i", 0.168, 0.5441, 0.8304], ["O", "2i", 0.4398, 0.6863, 0.2819]], "relaxed_in": "r²SCAN+rVV10", "starting_structure": "a calculated one from the Alexandria database"}, "values": {"sites": {"Au1": {"isomer_shift_mm_per_s": null, "quadrupole_splitting_mm_per_s": -3.4, "Vzz_1e21_V_per_m2": -31.6, "asymmetry": 0.27, "Vzz_axis": "towards a neighbouring O"}, "Au2": {"isomer_shift_mm_per_s": null, "quadrupole_splitting_mm_per_s": -1.43, "Vzz_1e21_V_per_m2": -12.9, "asymmetry": 0.56, "Vzz_axis": "at 79° to its shortest bond (to O)"}}}, "ground_state": {"method": "r²SCAN+rVV10", "program": "our DFT code", "energy_above_hull_meV_per_atom": 68, "magnetic_order": "none"}, "repeats": [{"of": "a Mössbauer calculation", "report": ["Where the record gives no value, any figure that this repeat has for it isn't a value either.", "Mössbauer parameters of ¹⁹⁷Au, by VASP in r²SCAN+rVV10, for the crystal at rest and without moments. Every atom is held where it was in our DFT code's calculation of the quadrupole splitting.", "Au1: quadrupole splitting −5.02 mm/s, from Vzz = −47.2 towards a neighbouring O and η = 0.08.", "Au2: quadrupole splitting +1.24 mm/s, from Vzz = +10.6 at 77° to its shortest bond (to O) and η = 0.82.", "The isomer shift isn't repeated, since VASP gives no density at a nucleus.", "Vzz is in 10²¹ V/m², and the splitting is for Q = +547 mb.", "Spin–orbit coupling is left out, which can move the gradients at and beside Au.", "The number of sites follows from the structure, which the repeat holds, so it isn't checked.", "In our repeats of about 150 crystals, VASP's gradients of over 10²¹ V/m² at Os to Hg differed in size from those of our DFT code by a median 19%, and were the larger four times in five."]}], "notes_on_the_results": {"notes": ["The parameters are for atoms at rest. Velocities are for the γ ray of 77.3 keV. The splitting has the sign of eQVzz, for the ground level's tabulated quadrupole moment Q of +547 mb (Stone, IAEA, INDC(NDS)-0833, 2021). A site's number counts its element's sites in the structure's order.", "At Au1 the isomer shift comes out as −0.07 mm/s.", "At Au2 the isomer shift comes out as −0.15 mm/s.", "By Löwdin's projections in our DFT code, Au1's d orbitals hold 9.57 electrons, and dxy + dx²−y² − (dxz + dyz)/2 − dz² is +0.36, with z along the axis of Vzz; Au2's d orbitals hold 9.00 electrons, and dxy + dx²−y² − (dxz + dyz)/2 − dz² is −0.65, with z along the axis of Vzz. These counts move charge from anions to cations, so they compare only between sites with like neighbours, and to about 0.03 electron. A positive imbalance makes Vzz more positive, but uneven p orbitals, which aren't counted, often outweigh it.", "The isomer shift is against a source in Pt, from the density at the nucleus by a straight line that is fitted to the measured shifts of 12 sites. It misses those by nearly a fifth of their range, so the shift isn't given as a value.", "The remaining notes are on the crystal's structure and ground state.", "Another structure of this formula, one from Alexandria in space group P-1 too but with its atoms arranged differently, lies 35 meV per atom below the crystal.", "In r²SCAN+rVV10, a gap as narrow as this crystal's is often half the real one, or less."]}, "run_times": {"this_property": ["Our DFT code, r²SCAN+rVV10 single point with electric field gradients (10 atoms, 280 k-points): 50 s on 4 vCPUs (Intel Xeon).", "Our DFT code, r²SCAN+rVV10 single point (10 atoms, 280 k-points): 13 s on 16 vCPUs (AMD EPYC).", "Together these used 6.8 vCPU-minutes."]}}